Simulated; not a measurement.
{"material": "amorphous SiO₂/largely crystalline HfO₂ with an oxide layer of 75% Nd and 25% Dy", "family": "dipole layers between amorphous silica and largely crystalline hafnia", "design": {"dopant": "Dy", "codopant": "Nd", "share": 75}, "added_cations_1e14_per_cm2": {"Dy": 1.81, "Nd": 5.44}, "method": "Learned potentials made this structure. NEP89 quenched the two films, and PET-MAD relaxed them, and then, with every mass set to 25 u, melted the middle of the stack at 5000 K, held it at 3200 K for 4.5 ps, cooled it to 1400 K in 9 ps and then to 100 K, and relaxed it. r²SCAN in our DFT code at 500 eV (PAW, Γ point, dipole correction) then relaxed it for up to 12 steps, towards 0.12 eV/Å. Atoms tagged 0 stayed where the potentials put them, and those tagged 2 moved as one body. The undoped stacks' and crystalline oxides' values were calculated beforehand in our DFT code, with the same PAW files. A threshold shift is the vacuum step of a blank, which is the same stack with a layer of HfO₂, less this stack's. The learned potential is poor for open 4f shells, so it melted Y in place of Dy, and only the DFT relaxation tells the two apart. There Dy is trivalent, with its 4f electrons held in the core, so their levels are left out of the gap. The learned potential is poor for open 4f shells, so it melted La in place of Nd, and only the DFT relaxation tells the two apart. There Nd is trivalent, with its 4f electrons held in the core, so their levels are left out of the gap.", "check_against_measurements": "This method missed its check: for six elements, differences between mean shifts were 0.32 V off, where 0.25 was allowed and predicting no change gives 0.44. That supports a large change's direction, and not its size. The other quantities are unchecked. Measured with Dy alone, in other stacks: about −0.25 V from a 1 nm cap, of which an unknown share reached the interface (Van Elshocht et al., Journal of Vacuum Science and Technology B 27, 209, 2009). No measured shift was compared for Nd.", "limits": "There is no silicon channel, gate metal or fixed charge, and the layer was put at the interface by hand. The potentials have no explicit long-range electrostatics. PET-MAD's energies favour large dipoles more than r²SCAN's do, so it probably exaggerates differences between layers. The slab's free faces can set its gap. The melt's height is fixed by an assumed volume for each oxide, which the added thickness mostly repeats.", "note": "This is one small glass. Its step scatters from glass to glass by 0.6 to 1.2 V, depending on the layer, so only the mean of many is a prediction. A state's shares are as our DFT code divides it among the atoms, and another division would give other shares.", "caution": "Some of these results are doubtful; see the notes after them.", "zero_of_the_shifts": "The blank only adds HfO₂ to HfO₂, which should shift nothing, yet its vacuum step lies 0.26 ± 0.05 V from that of the stack with no layer, for an unknown cause. So the zero of these shifts is unsure by about that much, and those from the blank were mostly more negative than the measured ones.", "threshold_shift_of_all_cells_V": {"mean": -0.584, "standard_error": 0.072, "cells": 128, "mean_from_the_stack_with_no_layer": -0.319}, "r2SCAN": {"vacuum_step_hafnia_less_silica_eV": -1.542, "slab_gap_eV": 4.531, "highest_filled_state_shares": {"Si": 0.0, "O": 0.95, "Hf": 0.02, "Dy": 0.01, "Nd": 0.02}, "lowest_empty_state_shares": {"Si": 0.01, "O": 0.46, "Hf": 0.45, "Dy": 0.0, "Nd": 0.08}, "threshold_shift_V": -0.48, "largest_force_left_eV_per_angstrom": 0.019, "dopants": {"Dy": {"effective_coordination_number": 5.69, "oxygen_bond_angstrom": 2.257, "share_of_its_oxygens_on_Si": 0.5, "share_of_its_oxygens_on_Hf": 0.5}, "Nd": {"effective_coordination_number": 5.25, "oxygen_bond_angstrom": 2.375, "share_of_its_oxygens_on_Si": 0.42, "share_of_its_oxygens_on_Hf": 0.5}}, "Si_O_Si_bridges": 42, "oxygens_on_one_Si": 12, "O_O_bonds": 0}, "structure_from_the_learned_potentials": {"cell_angstrom": [10.5, 10.5, 29.0], "elements": "Si O Si O Si O Si Si O O O Si O Si O O O Si O O O O Si O Si O O O O Si O O O O O O Si Si Si Si Si O O O O O Si O O O O O O O O O Si O O O Si Si O O O Si O Si O O Si Si O O Hf Hf O O Hf O Hf O O O O Hf Hf O Hf O Hf O O Hf O O O O O Hf O Hf O O O O Hf O O O O Hf O O Hf O O Hf Hf O O Hf O Hf Hf O Hf O O O Hf O O O Hf O O O O O O Hf Hf O Dy O O Nd O Nd O O Nd Dy O O O O O Nd O O Nd Nd", "tags": "01010000111111011111110110011001001011101000011110000010000101001101001012122112212112211222111221112121111122121111221112221212122122122212122211111111111111111111", "positions_angstrom": [[3.743, 9.258, 7.223], [4.758, 3.168, 11.16], [0.996, 9.025, 6.382], [4.112, 0.785, 10.425], [5.669, 6.847, 7.389], [3.729, 0.395, 7.436], [1.188, 6.043, 6.062], [9.689, 3.949, 5.831], [4.663, 6.881, 13.972], [2.715, 8.459, 14.55], [2.373, 5.146, 16.234], [8.707, 1.277, 9.28], [1.298, 7.389, 10.116], [1.304, 3.608, 10.65], [6.398, 7.084, 8.814], [5.408, 1.265, 16.497], [5.345, 1.011, 12.678], [8.787, 7.14, 12.549], [0.232, 4.319, 9.7], [8.859, 0.156, 10.395], [4.935, 3.396, 13.8], [0.825, 2.176, 11.326], [3.985, 4.706, 6.184], [10.12, 5.376, 15.975], [4.101, 0.189, 11.965], [5.349, 4.508, 5.258], [6.988, 3.467, 7.091], [8.601, 2.711, 10.034], [2.631, 0.654, 12.496], [10.188, 5.199, 8.496], [9.614, 4.097, 7.458], [0.207, 10.446, 12.592], [8.946, 6.193, 8.781], [3.477, 3.138, 6.422], [1.663, 4.913, 11.59], [4.702, 2.614, 8.504], [5.495, 2.651, 12.498], [4.395, 10.46, 16.557], [4.039, 2.376, 9.951], [4.295, 1.884, 7.119], [8.104, 3.734, 11.156], [2.595, 9.152, 6.074], [4.532, 5.652, 7.434], [8.241, 4.316, 5.125], [0.747, 9.041, 7.992], [2.582, 3.065, 9.81], [1.321, 6.55, 11.545], [7.268, 4.946, 10.417], [9.32, 4.14, 12.085], [8.18, 1.117, 6.087], [0.695, 7.567, 5.715], [9.844, 1.242, 8.097], [0.072, 10.287, 5.893], [0.232, 5.026, 5.244], [1.556, 10.077, 10.299], [2.716, 5.594, 5.658], [6.854, 4.629, 5.94], [5.634, 1.477, 6.307], [7.288, 1.22, 8.498], [7.078, 2.926, 12.224], [9.772, 1.103, 6.445], [1.244, 0.583, 11.562], [5.046, 8.304, 6.886], [3.22, 8.6, 8.616], [8.025, 7.299, 11.074], [7.626, 6.403, 9.742], [6.85, 6.189, 6.45], [1.701, 8.766, 9.292], [0.929, 5.877, 7.673], [10.278, 2.436, 5.647], [3.602, 7.929, 13.301], [7.044, 1.832, 7.002], [4.983, 8.944, 16.471], [3.119, 3.329, 21.862], [5.531, 1.602, 18.715], [1.87, 6.821, 23.448], [5.973, 5.075, 23.872], [7.132, 7.178, 17.857], [2.794, 10.377, 19.787], [0.723, 5.072, 23.875], [1.87, 3.323, 23.448], [4.315, 8.644, 20.14], [8.368, 3.322, 21.863], [9.556, 1.602, 20.256], [10.386, 6.771, 12.287], [9.782, 8.571, 22.344], [7.12, 3.323, 23.449], [4.11, 10.486, 18.214], [2.76, 3.456, 19.735], [0.726, 8.572, 23.869], [4.532, 8.575, 22.344], [5.647, 10.325, 22.059], [4.251, 5.04, 20.14], [5.458, 4.954, 18.337], [1.766, 5.247, 19.551], [0.725, 1.573, 23.871], [8.367, 6.826, 21.862], [1.738, 1.659, 20.049], [4.434, 6.848, 18.282], [5.736, 8.529, 18.546], [3.166, 5.076, 23.82], [8.346, 6.789, 19.664], [0.396, 6.82, 22.059], [7.003, 5.186, 19.639], [3.135, 0.456, 15.727], [9.42, 10.485, 18.198], [8.149, 10.32, 19.787], [9.58, 8.627, 20.095], [0.398, 3.323, 22.058], [3.117, 10.322, 21.861], [7.047, 1.626, 20.055], [9.783, 5.071, 22.345], [4.132, 3.272, 18.222], [9.436, 5.017, 20.213], [0.249, 1.613, 18.63], [1.757, 8.612, 19.923], [8.417, 1.577, 23.82], [1.869, 10.322, 23.446], [0.32, 8.711, 18.339], [1.862, 7.224, 17.795], [4.242, 1.558, 20.244], [9.783, 1.574, 22.345], [5.975, 1.573, 23.874], [7.119, 6.824, 23.447], [8.183, 3.404, 19.702], [3.167, 8.573, 23.819], [2.93, 6.927, 19.705], [3.167, 1.575, 23.814], [9.245, 2.886, 18.02], [8.414, 5.074, 23.817], [4.532, 5.074, 22.345], [1.415, 3.257, 18.015], [8.418, 8.574, 23.82], [8.367, 10.325, 21.863], [0.88, 5.319, 17.55], [5.646, 3.324, 22.06], [3.118, 6.824, 21.862], [5.976, 8.576, 23.871], [7.742, 3.745, 15.188], [0.394, 10.322, 22.059], [7.083, 8.511, 20.038], [4.535, 1.573, 22.343], [7.121, 10.324, 23.449], [5.646, 6.825, 22.057], [3.614, 6.987, 16.105], [10.392, 8.763, 16.302], [8.713, 8.52, 13.404], [7.819, 1.827, 16.327], [1.451, 10.472, 18.143], [8.798, 7.225, 15.928], [1.204, 2.321, 15.016], [4.312, 9.135, 12.365], [3.185, 2.968, 15.801], [6.217, 5.096, 14.388], [9.805, 6.824, 18.193], [2.586, 7.17, 12.301], [6.685, 10.363, 18.301], [9.058, 1.179, 14.539], [8.087, 6.114, 13.621], [9.904, 3.728, 14.233], [5.256, 5.269, 16.321], [6.653, 3.232, 18.131], [0.991, 10.408, 14.875], [8.359, 0.129, 12.578]]}, "structure_after_r2SCAN": {"cell_angstrom": [10.5, 10.5, 29.0], "elements": "Si O Si O Si O Si Si O O O Si O Si O O O Si O O O O Si O Si O O O O Si O O O O O O Si Si Si Si Si O O O O O Si O O O O O O O O O Si O O O Si Si O O O Si O Si O O Si Si O O Hf Hf O O Hf O Hf O O O O Hf Hf O Hf O Hf O O Hf O O O O O Hf O Hf O O O O Hf O O O O Hf O O Hf O O Hf Hf O O Hf O Hf Hf O Hf O O O Hf O O O Hf O O O O O O Hf Hf O Dy O O Nd O Nd O O Nd Dy O O O O O Nd O O Nd Nd", "tags": "01010000111111011111110110011001001011101000011110000010000101001101001012122112212112211222111221112121111122121111221112221212122122122212122211111111111111111111", "positions_angstrom": [[3.743, 9.258, 7.223], [4.868, 3.347, 11.115], [0.996, 9.025, 6.382], [4.118, 0.98, 10.387], [5.669, 6.847, 7.389], [3.729, 0.395, 7.436], [1.188, 6.043, 6.062], [9.689, 3.949, 5.831], [4.865, 7.221, 13.725], [2.981, 8.914, 14.314], [2.778, 5.819, 15.974], [8.709, 1.374, 9.27], [1.32, 7.429, 10.079], [1.334, 3.735, 10.682], [6.398, 7.084, 8.814], [5.775, 1.972, 16.174], [5.322, 1.22, 12.697], [8.872, 7.442, 12.445], [0.265, 4.392, 9.713], [8.912, 0.35, 10.458], [5.071, 3.727, 13.705], [0.875, 2.25, 11.231], [3.985, 4.706, 6.184], [10.469, 5.982, 15.709], [4.151, 0.385, 11.896], [5.349, 4.508, 5.258], [6.988, 3.467, 7.091], [8.589, 2.869, 9.908], [2.667, 0.8, 12.437], [10.188, 5.199, 8.496], [9.614, 4.097, 7.458], [0.304, 10.58, 12.584], [8.946, 6.193, 8.781], [3.477, 3.138, 6.422], [1.628, 5.037, 11.664], [4.702, 2.614, 8.504], [5.571, 2.836, 12.471], [4.766, 11.169, 16.217], [4.074, 2.561, 9.957], [4.295, 1.884, 7.119], [8.155, 3.823, 11.115], [2.595, 9.152, 6.074], [4.532, 5.652, 7.434], [8.241, 4.316, 5.125], [0.747, 9.041, 7.992], [2.656, 3.314, 9.852], [1.376, 6.69, 11.541], [7.264, 5.062, 10.499], [9.38, 4.235, 12.017], [8.18, 1.117, 6.087], [0.695, 7.567, 5.715], [9.844, 1.242, 8.097], [0.072, 10.287, 5.893], [0.232, 5.026, 5.244], [1.593, 10.127, 10.26], [2.716, 5.594, 5.658], [6.854, 4.629, 5.94], [5.634, 1.477, 6.307], [7.288, 1.22, 8.498], [7.175, 2.938, 12.169], [9.772, 1.103, 6.445], [1.292, 0.666, 11.484], [5.046, 8.304, 6.886], [3.22, 8.6, 8.616], [8.093, 7.44, 10.994], [7.645, 6.47, 9.739], [6.85, 6.189, 6.45], [1.717, 8.801, 9.278], [0.929, 5.877, 7.673], [10.278, 2.436, 5.647], [3.735, 8.193, 13.077], [7.044, 1.832, 7.002], [5.378, 9.664, 16.134], [3.498, 4.094, 21.516], [5.882, 2.331, 18.402], [2.25, 7.586, 23.103], [6.353, 5.84, 23.527], [7.604, 8.028, 17.484], [3.156, 11.104, 19.446], [1.103, 5.836, 23.529], [2.25, 4.088, 23.103], [4.686, 9.412, 19.802], [8.748, 4.087, 21.517], [9.938, 2.356, 19.91], [10.464, 7.035, 12.273], [10.162, 9.336, 21.999], [7.5, 4.088, 23.103], [4.48, 11.206, 17.878], [3.115, 4.185, 19.418], [1.106, 9.336, 23.523], [4.912, 9.34, 21.998], [6.027, 11.09, 21.713], [4.625, 5.75, 19.819], [5.808, 5.628, 18.055], [2.16, 5.999, 19.239], [1.105, 2.338, 23.526], [8.747, 7.591, 21.516], [2.1, 2.381, 19.704], [4.871, 7.576, 18.002], [6.13, 9.27, 18.205], [3.546, 5.841, 23.475], [8.735, 7.544, 19.318], [0.776, 7.584, 21.713], [7.394, 5.972, 19.257], [3.485, 1.114, 15.399], [9.757, 11.266, 17.827], [8.525, 11.065, 19.453], [9.956, 9.395, 19.731], [0.778, 4.088, 21.712], [3.496, 11.087, 21.515], [7.416, 2.348, 19.734], [10.163, 5.836, 22.0], [4.462, 3.96, 17.883], [9.809, 5.759, 19.868], [0.626, 2.349, 18.274], [2.125, 9.349, 19.594], [8.797, 2.342, 23.474], [2.249, 11.086, 23.1], [0.691, 9.416, 17.983], [2.267, 7.965, 17.474], [4.598, 2.307, 19.914], [10.163, 2.339, 21.999], [6.354, 2.338, 23.528], [7.498, 7.589, 23.102], [8.559, 4.145, 19.354], [3.547, 9.338, 23.473], [3.314, 7.686, 19.371], [3.546, 2.34, 23.468], [9.588, 3.586, 17.672], [8.794, 5.839, 23.471], [4.912, 5.839, 22.0], [1.771, 4.002, 17.718], [8.798, 9.339, 23.475], [8.746, 11.09, 21.517], [1.269, 6.042, 17.24], [6.026, 4.089, 21.714], [3.497, 7.589, 21.516], [6.355, 9.341, 23.526], [7.952, 4.106, 15.004], [0.774, 11.087, 21.713], [7.448, 9.262, 19.718], [4.914, 2.338, 21.997], [7.5, 11.088, 23.104], [6.026, 7.59, 21.712], [4.028, 7.633, 15.849], [10.7, 9.426, 15.992], [8.704, 8.84, 13.262], [8.196, 2.25, 16.225], [1.806, 11.189, 17.785], [9.138, 7.808, 15.647], [1.408, 2.924, 14.919], [4.397, 9.311, 12.044], [3.414, 3.596, 15.592], [6.446, 5.436, 14.186], [10.215, 7.524, 17.881], [2.659, 7.313, 12.253], [7.074, 11.114, 17.958], [9.406, 1.634, 14.455], [8.309, 6.427, 13.587], [10.061, 4.233, 14.165], [5.67, 5.966, 16.083], [7.008, 3.946, 17.866], [1.311, 11.034, 14.698], [8.561, 0.51, 12.637]]}, "notes_on_the_results": {"known_limit": "Where our DFT code holds a lanthanide's 4f shell in the core, it uses pslibrary's PAW files with an added f projector. That projector was set by agreement with VASP, so a repeat in VASP isn't wholly independent. "}, "run_times": ["melt and quench of 2 cells with the learned potential PET-MAD, 64 runs (164 atoms): 2,217 to 6,336 s each on 4 vCPUs (AMD EPYC, Intel Xeon).", "r²SCAN relaxation in our DFT code, 128 runs (164 atoms): 153 to 1,060 s each on 16 vCPUs (AMD EPYC, Intel Xeon).", "HSE06 single point in our DFT code, 4 runs (164 atoms): 430 to 1,171 s each on 16 vCPUs (AMD EPYC, Intel Xeon)."]}